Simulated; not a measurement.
{"formula": "Ti4NbPd3", "space_group": "P4/mmm", "property": "Bader charges", "method": {"name": "r²SCAN, with Bader's analysis of the density", "program": "our DFT code", "known_error": "In our tests on over 100 crystals, our DFT code's and VASP's mean charges of an element differed by 0.01 e in the median, and by about 0.3 e at most, in perchlorates, where our DFT code's match a calculation with all the electrons."}, "notes": ["Sites are numbered by element in the order of the structure's list, and are given only where an element's atoms differ by 0.05 e or more.", "A Bader charge is not an oxidation state: in a salt it's usually smaller, and in an alloy it also counts how the atoms share the space.", "Our own script averages the atoms' charges, and gives any maximum of the density on a bond between two like atoms of a non-metal or metalloid to those atoms.", "Electrons between the atoms, as in an electride, count as an atom's unless the density has a maximum there.", "The remaining notes are on the crystal's structure and ground state.", "r²SCAN can give a metal moments that are too large, or that the real one lacks, and can choose the wrong order."], "structure": {"cell": {"a": 3.277, "c": 11.998}, "sites": [["Ti", "2g", 0, 0, 0.1288], ["Ti", "2g", 0, 0, 0.3806], ["Nb", "1c", 0.5, 0.5, 0], ["Pd", "1d", 0.5, 0.5, 0.5], ["Pd", "2h", 0.5, 0.5, 0.2621]], "relaxed_in": "r²SCAN", "starting_structure": "a calculated one from the Alexandria database"}, "values": {"mean_charges_e": {"Ti": 1.2, "Nb": -0.61, "Pd": -1.4}, "charges_of_unlike_sites_e": {"Ti1": 1.02, "Ti2": 1.38}, "mean_basin_volumes_Å3": {"Ti": 11.1, "Nb": 21.0, "Pd": 21.2}}, "ground_state": {"method": "r²SCAN", "program": "our DFT code", "energy_above_hull_meV_per_atom": 50, "magnetic_order": "antiferromagnetic"}, "run_times": {"this_property": ["Our DFT code, r²SCAN single point with Bader charges (16 atoms, 324 k-points, spin-polarised): 24 s on 16 vCPUs (AMD EPYC)."]}}